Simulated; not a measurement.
{"formula": "FeScO3", "space_group": "R3c", "property": "infrared spectrum", "method": {"name": "r²SCAN+U (U = 2.5 eV on Fe), from the harmonic vibrations at Γ and the Born charges, with those charges from Berry phases, and with the electronic permittivity in HSE06", "program": "dft", "known_error": "In our tests of r²SCAN on 200 measured infrared and Raman lines of 41 crystals, half of the frequencies were within 1.6% and nine in ten within 7%, soft ones worst, but no intensity was compared with a measurement; none of those tests was on a magnet."}, "notes": ["In our tests HSE06's electronic permittivity was 5% below the measured one in MnO, and 7 to 25% below PBEsol+U's in four oxides.", "By symmetry, the optical modes are 4A1 + 9E, seen in both Raman and infrared spectra; and 5A2, seen in neither.", "Only a few kinds of bond are examined in naming a mode's motion, so it may also stretch others.", "The lines are at their harmonic, transverse frequencies. Stability away from Γ wasn't calculated. Intensities are areas, averaged over directions and for a mole of the formula as it's written. A relative one has the largest as 100, and is null where symmetry forbids the line. Brackets give the direction of the field that is absorbed. Only the main shares of the kinetic energy are given.", "The remaining notes are on the crystal's structure and ground state.", "The measured crystal that matches it was made under high pressure, and may be only metastable at normal pressure.", "Another structure of this formula, one from the Materials Project in space group P6_3cm, lies 8 meV per atom below the crystal.", "A real form can lie above another if it is made at high pressure or temperature. DFT can also misrank two forms, as r²SCAN puts rutile above anatase, and hcp Co above bcc.", "In our tests on oxides, the gap in r²SCAN with a U missed measured ones by 0.5 eV on average, and was about as often too wide as too narrow.", "r²SCAN+U can choose the wrong magnetic order, or give one to a crystal that really has none."], "values": {"infrared_active_lines": 13, "strongest_line_cm-1": 415, "its_intensity_km_per_mol": 1509, "total_intensity_km_per_mol": 5708, "highest_polar_longitudinal_frequency_cm-1": 713, "lines": [{"frequency_cm-1": 187, "symmetry": "A2", "relative_intensity": null, "raman_active": false, "kinetic_energy": "Fe 59%, Sc 40%"}, {"frequency_cm-1": 236, "symmetry": "E (⊥ c)", "relative_intensity": 2, "raman_active": true, "kinetic_energy": "Fe 64%, Sc 20%, O 16%"}, {"frequency_cm-1": 250, "symmetry": "A1 (∥ c)", "relative_intensity": 3, "raman_active": true, "kinetic_energy": "Fe 56%, Sc 38%"}, {"frequency_cm-1": 255, "symmetry": "E (⊥ c)", "relative_intensity": 5, "raman_active": true, "kinetic_energy": "Fe 45%, Sc 37%, O 18%"}, {"frequency_cm-1": 285, "symmetry": "A1 (∥ c)", "relative_intensity": 70, "raman_active": true, "kinetic_energy": "O 68%, Sc 28%"}, {"frequency_cm-1": 292, "symmetry": "E (⊥ c)", "relative_intensity": 22, "raman_active": true, "kinetic_energy": "O 72%, Sc 27%"}, {"frequency_cm-1": 308, "symmetry": "E (⊥ c)", "relative_intensity": 61, "raman_active": true, "kinetic_energy": "O 68%, Sc 17%, Fe 15%"}, {"frequency_cm-1": 329, "symmetry": "E (⊥ c)", "relative_intensity": 56, "raman_active": true, "kinetic_energy": "Sc 48%, O 41%", "motion": "stretches Sc–O"}, {"frequency_cm-1": 360, "symmetry": "A2", "relative_intensity": null, "raman_active": false, "kinetic_energy": "Sc 36%, O 36%, Fe 28%"}, {"frequency_cm-1": 398, "symmetry": "A2", "relative_intensity": null, "raman_active": false, "kinetic_energy": "O 64%, Sc 24%", "motion": "stretches Sc–O"}, {"frequency_cm-1": 415, "symmetry": "E (⊥ c)", "relative_intensity": 100, "raman_active": true, "kinetic_energy": "O 84%", "motion": "stretches Fe–O"}, {"frequency_cm-1": 421, "symmetry": "E (⊥ c)", "relative_intensity": 8, "raman_active": true, "kinetic_energy": "O 76%", "motion": "stretches Sc–O and Fe–O"}, {"frequency_cm-1": 458, "symmetry": "A1 (∥ c)", "relative_intensity": 32, "raman_active": true, "kinetic_energy": "O 95%", "motion": "stretches Sc–O"}, {"frequency_cm-1": 497, "symmetry": "E (⊥ c)", "relative_intensity": 11, "raman_active": true, "kinetic_energy": "O 95%", "motion": "stretches Sc–O"}, {"frequency_cm-1": 507, "symmetry": "A1 (∥ c)", "relative_intensity": 8, "raman_active": true, "kinetic_energy": "O 99%", "motion": "stretches Fe–O"}, {"frequency_cm-1": 563, "symmetry": "E (⊥ c)", "relative_intensity": 0, "raman_active": true, "kinetic_energy": "O 98%", "motion": "stretches Sc–O and Fe–O"}, {"frequency_cm-1": 590, "symmetry": "A2", "relative_intensity": null, "raman_active": false, "kinetic_energy": "O 100%", "motion": "stretches Sc–O and Fe–O"}, {"frequency_cm-1": 649, "symmetry": "A2", "relative_intensity": null, "raman_active": false, "kinetic_energy": "O 99%", "motion": "stretches Fe–O and Sc–O"}]}, "structure": {"cell": {"a": 5.202, "c": 13.935}, "sites": [["Fe", "6a", 0, 0, 0], ["Sc", "6a", 0, 0, 0.2113], ["O", "18b", 0.0194, 0.3104, 0.1036]], "relaxed_in": "r²SCAN+U (U = 2.5 eV on Fe)", "starting_structure": "a measured one from the Crystallography Open Database"}, "ground_state": {"method": "r²SCAN+U", "program": "dft", "energy_above_hull_meV_per_atom": 31, "magnetic_order": "antiferromagnetic"}, "notes_on_the_results": {"notes": ["The Born charges, as means over directions and each element's atoms, are 3.80 for Fe, 3.97 for Sc and −2.59 for O. A line's dipole needn't follow from the mean Born charges, since their principal values run from −3.28 to −1.73 for O."]}, "run_times": {"this_property": ["r²SCAN+U finite-difference Γ-point phonons with their ground state (10 atoms, 108 k-points, spin-polarised): 12 min on 4 vCPUs (AMD EPYC 9R45).", "r²SCAN+U single point with Berry-phase polarisation, 11 runs (10 atoms, 5×5×5 k-mesh, spin-polarised): 43 s to 2.4 min each on 4 vCPUs, summing to 14 min.", "HSE06 single point (10 atoms, 3×3×3 k-mesh, spin-polarised): 35 s on 16 vCPUs (Intel Xeon).", "HSE06 DFPT permittivity and Born charges with their ground state (10 atoms, 3×3×3 k-mesh, spin-polarised): 90 s on 16 vCPUs (AMD EPYC).", "Together these used 2.3 vCPU-hours."]}}